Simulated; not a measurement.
{"formula": "C2H4N6O2", "space_group": "C2/c", "property": "spin–orbit splittings at the band edges", "method": {"name": "r²SCAN with spin–orbit coupling", "program": "dft", "known_error": "In our tests on 11 semiconductors with no atom heavier than tellurium, r²SCAN's split-off energies were typically 5% under the measured ones (in Carrier and Wei, arXiv:cond-mat/0403409), while its gaps are usually too narrow, and its spin splittings have had only one test against measurement (Sakano et al., arXiv:1205.3005)."}, "notes": ["The bands, and so the gap, were made self-consistent with spin–orbit coupling, with no atom moved.", "The crystal has an inversion, which with time reversal keeps every level twofold, so no band's spins are split.", "Coordinates of k are in the reciprocal axes of the conventional cell.", "The remaining notes are on the crystal's structure and ground state.", "In a crystal of molecules, the gap in r²SCAN+rVV10 was typically 35 to 45% narrower than by G₀W₀ in our tests."], "caution": "The crystal's structure or ground state is in some doubt; see the notes after the results.", "structure": {"cell": {"a": 12.664, "b": 4.727, "c": 17.989, "beta": 100.02}, "sites": [["C", "8f", 0.0988, 0.2479, 0.0829], ["C", "8f", 0.1875, 0.379, 0.1269], ["H", "8f", 0.033, 0.4683, 0.3967], ["H", "8f", 0.0559, 0.2046, 0.4669], ["H", "8f", 0.0908, 0.0456, 0.8692], ["H", "8f", 0.1107, 0.2661, 0.8017], ["O", "8f", 0.1046, 0.3148, 0.6915], ["O", "8f", 0.2205, 0.2086, 0.2964], ["N", "8f", 0.0057, 0.297, 0.4227], ["N", "8f", 0.1174, 0.2433, 0.859], ["N", "8f", 0.1387, 0.0396, 0.043], ["N", "8f", 0.1921, 0.3977, 0.6766], ["N", "8f", 0.225, 0.2626, 0.8903], ["N", "8f", 0.244, 0.0353, 0.0607]], "relaxed_in": "r²SCAN+rVV10", "starting_structure": "a measured one from the Crystallography Open Database"}, "values": {"r²SCAN_gap_without_the_coupling_eV": 2.02, "r²SCAN_gap_with_the_coupling_eV": 2.02, "valence_top_at": "zone-boundary point k = (1, 0, 0)", "conduction_bottom_at": "Γ", "valence_spin_splitting_meV": 0, "valence_spin_splitting_coefficient_α_eV_Å": 0, "conduction_spin_splitting_meV": 0, "conduction_spin_splitting_coefficient_α_eV_Å": 0}, "ground_state": {"method": "r²SCAN+rVV10", "program": "dft", "energy_above_hull_meV_per_atom": 500, "magnetic_order": "none"}, "notes_on_the_results": {"notes": ["Without the coupling, neither edge is a threefold level that lies clear of the other bands, so no split-off energy is given.", "The remaining notes are on the crystal's structure and ground state.", "Another structure of this formula, a measured one (COD 7124690) in space group P2_1, made of separate C₂H₄O₂N₆ molecules whose atoms are bonded differently, lies 28 meV per atom below the crystal."]}, "run_times": {"this_property": ["r²SCAN single point, 2 runs (56 atoms): 7 s (25 k-points) and 27 s (96 k-points) on 16 vCPUs (Intel Xeon).", "r²SCAN single point with band energies, 2 runs (56 atoms, 25 k-points): 9 s (bands at 18 k-points) and 15 s (bands at 60 k-points) on 16 vCPUs (AMD EPYC).", "r²SCAN+SOC single point with band energies (56 atoms, 25 k-points, with a search for the band edges over many further k-points): 26 s on 16 vCPUs (Intel Xeon).", "Together these used 22 vCPU-minutes."]}}